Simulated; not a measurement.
{"property": "core-level binding energies and their shifts (XPS)", "surface": "bare Ir(111)", "species": "What this step leaves on the surface.", "step": "Ligand's decomposition on a metal, on bare Ir(111): first Me is adsorbed alone; and in this step it breaks at its C–H bond", "equation": "Me* → CH₂* + H*", "notation": "A star marks what is bound to the surface.", "molecules": ["CH₄, methane"], "series": ["Core levels after a step on several surfaces: first Me is adsorbed alone; and in this step it breaks at its C–H bond, changing the surface", "Core levels after a step on bare Ir(111): first L is adsorbed alone; and in this step it breaks at its C–H bond, changing the ligand L"], "slab": "The slab was cut from the bulk crystal, with 4 atomic layers. The lowest 2 are held at the bulk's places. Here its cell has 64 Ir, C and 3 H in all, on 1.02 nm², which makes 0.98 of the added species per nm².", "definition": "A binding energy is the energy that takes one electron out of that atom's core shell, with the other electrons relaxed and the nuclei held, as in the main line of an X-ray photoelectron spectrum (XPS). It counts from the Fermi level. For a shift from a gas, the clean face's work function is added. A shift is this line less the other, so that a positive one is a higher binding energy. Its initial-state part is the change in the depth of the shell's Kohn–Sham level without a hole, and its final-state part is the rest, which is negative where the hole is better screened. Satellites, multiplets and vibrations are left out.", "method": "Plane-wave PAW DFT in VASP 6.6.1, in r²SCAN, RPBE and PBEsol, all on that one structure, with a cutoff of 450 eV, real-space projectors, Gaussian smearing of 0.15 eV, a shifted 3×3 mesh, and the Coulomb kernel cut off across the vacuum. The PAW files are Ir, C and H. Each energy is the difference of two self-consistent total energies, with and without the hole (ΔSCF). The hole is spherical and has no spin, and the rest of the core is frozen. The runs have no spin. The electron goes to the Fermi level. Our own classical correction, for a charge and its mirror image with the calculated dipole, takes out the repulsion of the hole's periodic images. Charges are Bader's, from critic2, and count the hole's own. They're only a rough guide to a shift, since a hole makes its atom's basin swell, and the border between two atoms of one element moves easily. So a species' gain of Bader electrons overstates what the hole draws from the slab, most of all where its atom is bonded to the surface. A bond here is a distance within about 0.4 Å of the sum of two covalent radii.", "scale": "The calculation gives only differences, so each functional is made to match one measured line of each element, which no shift depends on: C 1s at 290.84 eV in CH4 gas (as given by Wang and Chong, 2025); Ir 4f7/2 at 60.8 eV from the Fermi level in iridium (as given by the X-Ray Data Booklet).", "known_errors": "Our lab check was on faces of metals, clean and with atoms or small molecules. r²SCAN missed 19 measured shifts of the substrate's own top atoms by 0.07 eV on average, or 20% of their mean size (RPBE by 0.06 eV and PBEsol by 0.06 eV), and by 0.1 at most, and had the right sign in 15 of the 15 of 0.2 eV or more. It missed 34 binding energies by 0.20 eV on average, or 0.05% (RPBE by 0.26 eV and PBEsol by 0.27 eV), and by 0.7 at most. In a change of those from one species or surface to another it missed by 0.29 eV, or 23% of the changes' mean size. That met our own marks. On the molecules by which we chose the PAW files, r²SCAN's shifts differed on average from those of all-electron PySCF, whose whole core relaxes, by 0.05 eV for C (1%; 10 molecules; 0.03 eV in the final-state part alone). No all-electron calculation has tested the frozen core of Ir. In tests on Al, Cu or Ru, a line moved by 0.02 eV on average and 0.07 at most with the holes twice as far apart, at the same coverage (6 holes, in PBEsol); by 0.01 eV on average and 0.02 at most with a finer k-mesh (6 holes, in PBEsol); by 0.04 eV on average and 0.14 at most with a cutoff of 600 eV and exact projectors (6 holes, in r²SCAN). At the top of a tall species the holes' distance moved one by 0.11 eV. No thicker slab of a metal was tested. No shift of a surface species from a free molecule was checked against measurements, and such a one also has the error of the face's vacuum level. The lines are for this coverage, and include the field of the species in the other cells. In three PBEsol tests outside metals, a quarter of the coverage moved a line by 0.14 to 0.37 eV, or 14 to 27% of the species' change to the vacuum level. A line also depends on its structure: bonds 0.02 Å shorter moved one molecule's Hf 4f by 0.22 eV.", "substrate": {"about": "Its own lines are of a hole in a supercell of 64 atoms of the bulk crystal, at the slab's calculated lattice. The scales' crystals have lattices of their own, so even a pure metal's line can differ a little from the one that sets its scale.", "binding_energy_eV": {"Ir 4f7/2": {"r²SCAN": 60.81, "RPBE": 60.81, "PBEsol": 60.81}}, "clean_face's_work_function_eV": {"r²SCAN": 5.56, "RPBE": 5.35, "PBEsol": 5.64}, "work_function_with_the_species_in_r²SCAN_eV": 5.28}, "lines": [{"line": "C 1s", "atom": "C1", "which_is": "C in CH2, bonded to 2 H, and to 2 Ir of the surface", "atoms_like_it_with_itself": 1, "bond_lengths_ang": {"H": [1.09, 1.09], "surface Ir": [2.05, 2.08]}, "height_over_the_clean_face's_outermost_heavy_atom_ang": 1.7, "binding_energy_eV": {"r²SCAN": 283.02, "RPBE": 283.12, "PBEsol": 283.22}, "shifts": [{"from": "free CH4's C bonded to 4 H", "eV": {"r²SCAN": -2.26, "RPBE": -2.36, "PBEsol": -1.98}, "initial-state_part_in_r²SCAN_eV": 2.4, "final-state_part_in_r²SCAN_eV": -4.66}], "in_r²SCAN": {"bader_charge_without_and_with_the_hole_e": [-0.29, -1.03], "species'_gain_of_bader_electrons_with_the_hole": 1.02, "correction_for_the_hole's_images_already_included_eV": -0.01}}, {"line": "Ir 4f7/2", "atom": "Ir2", "which_is": "surface Ir bonded to H and 9 Ir, and to C of the species", "atoms_like_it_with_itself": 1, "bond_lengths_ang": {"H": [1.74], "Ir": "2.67 to 2.83", "species C": [2.08]}, "height_over_the_clean_face's_outermost_heavy_atom_ang": 0.2, "binding_energy_eV": {"r²SCAN": 60.61, "RPBE": 60.62, "PBEsol": 60.6}, "shifts": [{"from": "the substrate's own line", "eV": {"r²SCAN": -0.2, "RPBE": -0.19, "PBEsol": -0.21}, "initial-state_part_in_r²SCAN_eV": -0.36, "final-state_part_in_r²SCAN_eV": 0.16}], "in_r²SCAN": {"bader_charge_without_and_with_the_hole_e": [0.08, -0.09], "correction_for_the_hole's_images_already_included_eV": 0.0}}, {"line": "Ir 4f7/2", "atom": "Ir3", "which_is": "surface Ir bonded to H and 9 Ir", "atoms_like_it_with_itself": 1, "bond_lengths_ang": {"H": [1.84], "Ir": "2.69 to 2.75"}, "height_over_the_clean_face's_outermost_heavy_atom_ang": 0.0, "binding_energy_eV": {"r²SCAN": 60.36, "RPBE": 60.37, "PBEsol": 60.37}, "shifts": [{"from": "the substrate's own line", "eV": {"r²SCAN": -0.45, "RPBE": -0.44, "PBEsol": -0.43}, "initial-state_part_in_r²SCAN_eV": -0.47, "final-state_part_in_r²SCAN_eV": 0.02}], "in_r²SCAN": {"bader_charge_without_and_with_the_hole_e": [-0.05, -0.21], "correction_for_the_hole's_images_already_included_eV": 0.0}}, {"line": "Ir 4f7/2", "atom": "Ir4", "which_is": "surface Ir bonded to 9 Ir, and to C of the species", "atoms_like_it_with_itself": 1, "bond_lengths_ang": {"Ir": "2.67 to 2.78", "species C": [2.05]}, "height_over_the_clean_face's_outermost_heavy_atom_ang": 0.1, "binding_energy_eV": {"r²SCAN": 60.56, "RPBE": 60.56, "PBEsol": 60.56}, "shifts": [{"from": "the substrate's own line", "eV": {"r²SCAN": -0.25, "RPBE": -0.24, "PBEsol": -0.24}, "initial-state_part_in_r²SCAN_eV": -0.35, "final-state_part_in_r²SCAN_eV": 0.1}], "in_r²SCAN": {"bader_charge_without_and_with_the_hole_e": [0.05, -0.12], "correction_for_the_hole's_images_already_included_eV": 0.0}}], "agreement_of_the_functionals": {"shifts_whose_sign_they_agree_on": 4, "shifts_whose_sign_they_disagree_on": 0, "their_mean_span": "0.11 eV, or 13% of the shifts' mean size"}, "clean_face's_top_atoms'_binding_energies_in_r²SCAN_eV": ["Ir bonded to 9 Ir, 0.0 Å deep: 60.34", "Ir bonded to 12 Ir, 2.2 Å deep: 60.96"], "structure": {"about": "In Å, with z along the outward normal. The atoms with lines are numbered, and the rest of the species and the slab's nearest atoms follow.", "cell_ang": [[10.844, 0.0, 0.0], [-5.422, 9.391, 0.0], [0.0, 0.0, 19.0]], "atoms": ["C1 0.00 0.00 0.00", "Ir2 0.76 1.17 -1.54", "Ir3 -3.29 -5.85 -1.68", "Ir4 -0.58 -1.14 -1.61", "H 0.76 -0.46 0.64", "H -0.80 0.45 0.60", "H 1.37 2.39 -0.46", "Ir -1.95 -5.07 -3.88", "Ir -3.30 -7.42 -3.89", "Ir -4.65 -5.07 -3.89", "Ir -0.58 -5.85 -1.72", "Ir 0.77 -3.50 -1.72", "Ir -4.65 -3.50 -1.72", "Ir -1.94 -3.49 -1.72", "Ir -3.30 -1.16 -1.71", "Ir -1.99 1.22 -1.74", "Ir -1.91 -8.21 -1.72", "Ir 0.76 -0.36 -3.87", "Ir -6.04 -5.82 -1.72", "Ir 2.18 -1.18 -1.73", "Ir -1.93 -0.37 -3.88", "Ir -0.59 -2.72 -3.90", "Ir -0.57 1.97 -3.88"]}, "run_times": ["the ground state of a slab in VASP, in PBEsol and then RPBE and then r²SCAN (68 atoms): 1,487 s on 16 vCPUs (AMD EPYC).", "a core hole of a slab in VASP, in PBEsol and then RPBE and then r²SCAN, 4 runs (68 atoms): 1,261 to 1,684 s each on 16 vCPUs (AMD EPYC, Intel Xeon)."]}